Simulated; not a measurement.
{"formula": "Li3FeIn2O6", "space_group": "C2/m", "property": "magnetic ground state among collinear orders", "method": {"name": "r²SCAN+U (U = 2.5 eV on Fe)", "program": "dft", "known_error": "On oxides and halides with a U in our tests, it told rightly whether a magnet has a net moment or is an antiferromagnet in 158 of 184, missed measured ordered moments by 0.3 μB on average, and gave an order to 10 of 11 that really have none. Its competing phases and elements may have used any of our builds. Put on one zero, their energies agreed within 0.13 meV per atom in nine of ten, but about one magnetic run in fifty ended in another state."}, "notes": ["The moments are spins alone, and a site's is that within a sphere whose radius is about 0.4 of its atom's shortest bond.", "A label such as O1 counts that element's sites, in the structure's order.", "In our tests on oxides, the gap in r²SCAN with a U missed measured ones by 0.5 eV on average, and was about as often too wide as too narrow."], "caution": "Some of these results are doubtful; see the notes after them.", "structure": {"cell": {"a": 5.367, "b": 9.381, "c": 5.222, "beta": 109.07}, "sites": [["Li", "2a", 0, 0, 0], ["Li", "4g", 0, 0.3521, 0], ["Fe", "2d", 0, 0.5, 0.5], ["In", "4h", 0, 0.1676, 0.5], ["O", "4i", 0.257, 0, 0.7354], ["O", "8j", 0.2324, 0.3427, 0.7346]], "relaxed_in": "r²SCAN+U (U = 2.5 eV on Fe)", "starting_structure": "a calculated one, made by putting other elements into a structure from the Materials Project or the Crystallography Open Database and relaxing it with the learned potential PET-OMat"}, "values": {"magnetic_order": "antiferromagnetic", "kind_of_order_is_decided_in_this_method": true, "net_moment_μB_per_formula_unit": 0.0, "site_moments_μB": {"Fe": [4.03, -4.03], "O1": [0.09, -0.09], "O2": [0.1, -0.1]}, "list_of_orders": [{"order": "the ground state's order (spins opposed in none of the Fe–Fe pairs at 5.22 Å, all at 5.37 Å and half at 5.40 Å)", "energy_meV_per_magnetic_atom": -2.8}, {"order": "spins opposed in all of the Fe–Fe pairs at 5.22 Å, none at 5.37 Å and all at 5.40 Å", "energy_meV_per_magnetic_atom": -2.5}, {"order": "spins opposed in none of the Fe–Fe pairs at 5.22 Å, none at 5.37 Å and all at 5.40 Å", "energy_meV_per_magnetic_atom": -2.2}, {"order": "spins opposed in all of the Fe–Fe pairs at 5.22 Å, none at 5.37 Å and none at 5.40 Å", "energy_meV_per_magnetic_atom": -2.1}, {"order": "parallel spins", "energy_meV_per_magnetic_atom": 0}]}, "ground_state": {"method": "r²SCAN+U", "program": "dft", "energy_above_hull_meV_per_atom": 38}, "notes_on_the_results": {"notes": ["By their coarse meshes of k-points, the list's energies can be several meV off.", "Spins are parallel out to 5.22 Å, and opposed in all of the Fe–Fe pairs at 5.37 Å and in half at 5.40 Å. The spins form alternating (110) layers, 4.5 Å apart.", "This is the lowest state found from seven collinear starts. The list's distances and energies, per Fe, are from rougher runs with fewer k-points, on the structure relaxed from parallel spins. With the full k-points, and relaxed only where that promised a gain, this state lies 2.8 meV per Fe below parallel spins. Relaxing this order promised next to no gain, so its structure is the one to which the parallel start relaxed. The list leaves out further states, from −1.6 up."]}}